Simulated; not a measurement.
{"series": "Loss of H from MHEt2 as a radical, in the gas", "what_changes": "the central atom, M", "about": "These values are gathered from the members' own records, and the series may have further members that aren't given here. A pair of members is compared in the methods that have both. The methods disagree on it if two put it in opposite orders, each by more than any stated margin, and it's otherwise too close to tell if one is within that margin. Signs are counted likewise. A percentage is null where the mean size is within the margin. Agreement between methods doesn't show that they're right.", "quantities": [{"quantity": "the reaction's enthalpy at 298 K, in kJ/mol", "methods_and_checks": ["Single points, in Gaussian bases, on PBE0-D3(BJ) structures, with shared vibrational and spin–orbit terms. CCSD(T) is in a triple-zeta basis, with MP2's correction to quadruple zeta. A member may never have been made. The check that follows covers only the members that are marked as within it. On 36 measured main-group bond enthalpies (nearly all to H, halogens or alkyls, and none of them to Ga or In), ωB97M-V is off by a mean of 10 kJ/mol (3.1%), and passes the marks that were set beforehand."], "members": [{"member": "BHEt2", "ωB97M-V": 437.4, "PBE0-D3(BJ)": 414.0, "r²SCAN-D4": 411.9, "ωB97M(2)": 434.0, "CCSD(T)": 432.5}, {"member": "AlHEt2", "ωB97M-V": 361.1, "PBE0-D3(BJ)": 333.0, "r²SCAN-D4": 337.9, "ωB97M(2)": 356.4, "CCSD(T)": 355.1}, {"member": "GaHEt2", "ωB97M-V": 335.8, "PBE0-D3(BJ)": 320.9, "r²SCAN-D4": 324.5, "ωB97M(2)": 336.8, "CCSD(T)": 338.7}, {"member": "InHEt2", "ωB97M-V": 298.7, "PBE0-D3(BJ)": 281.1, "r²SCAN-D4": 280.9, "ωB97M(2)": 295.6, "CCSD(T)": 294.7}], "agreement": {"margin": 4.0, "all methods": {"on_each_member's_sign": {"agree": 4, "disagree": 0}, "on_each_pair's_order": {"agree": 6, "disagree": 0}}, "PBE0-D3(BJ) against ωB97M-V": {"on_each_member's_sign": {"agree": 4, "disagree": 0}, "on_each_pair's_order": {"agree": 6, "disagree": 0}, "mean_difference": -21.0, "mean_absolute_difference_as_percent_of_the_mean_size": 5.9, "mean_absolute_difference_in_changes_between_members_as_percent_of_their_mean_size": 10.3}, "r²SCAN-D4 against ωB97M-V": {"on_each_member's_sign": {"agree": 4, "disagree": 0}, "on_each_pair's_order": {"agree": 6, "disagree": 0}, "mean_difference": -19.5, "mean_absolute_difference_as_percent_of_the_mean_size": 5.4, "mean_absolute_difference_in_changes_between_members_as_percent_of_their_mean_size": 10.9}, "ωB97M(2) against ωB97M-V": {"on_each_member's_sign": {"agree": 4, "disagree": 0}, "on_each_pair's_order": {"agree": 6, "disagree": 0}, "mean_difference": -2.55, "mean_absolute_difference_as_percent_of_the_mean_size": 0.9, "mean_absolute_difference_in_changes_between_members_as_percent_of_their_mean_size": 3.9}, "CCSD(T) against ωB97M-V": {"on_each_member's_sign": {"agree": 4, "disagree": 0}, "on_each_pair's_order": {"agree": 6, "disagree": 0}, "mean_difference": -3.0, "mean_absolute_difference_as_percent_of_the_mean_size": 1.2, "mean_absolute_difference_in_changes_between_members_as_percent_of_their_mean_size": 6.3}}}, {"quantity": "the length of the bond that breaks, in Å", "methods_and_checks": ["Relaxed in PBE0-D3(BJ), in the DFT code. On 33 measured gas-phase bond lengths, PBE0-D3(BJ) is off by a mean of 0.009 Å (0.5%), and passes the marks that were set beforehand."], "members": [{"member": "BHEt2", "PBE0-D3(BJ)": 1.205}, {"member": "AlHEt2", "PBE0-D3(BJ)": 1.596}, {"member": "GaHEt2", "PBE0-D3(BJ)": 1.568}, {"member": "InHEt2", "PBE0-D3(BJ)": 1.742}]}]}